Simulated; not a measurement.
{"reaction": "[TiF(H₂O)₅]³⁺ + e⁻ ⇌ [TiF(H₂O)₅]²⁺", "what": "Reduction of Ti(IV) with 1 × fluoride, at a net charge of +3, to Ti(III), with no proton", "ligand": {"name": "fluoride", "as_a_neutral_molecule": "HF", "SMILES_without_its_movable_protons,_and_with_its_donors_numbered": "[F-:1]"}, "about": "An equilibrium in water at 25 °C and infinite dilution, of the sort that decides what wet etches, cleans and polishes dissolve and keep in solution. A complex here has one central atom, and is given in its lowest form found, with whatever number of bound waters that has. Ions and ligands are crossed to fill series, so many of these species would really precipitate, polymerise or react further, or form too slowly to be seen, and none of that is considered.", "series": ["Reduction of M(IV) with 1 × fluoride, at a net charge of +3, to M(III), with no proton", "Reduction of Ti(IV) with 1 × L, at a net charge of +3, to Ti(III), with no proton", "Reduction of Ti(IV) with n × fluoride, at a net charge of +3, to Ti(III), with no proton", "Reduction of Ti(IV) with 1 × fluoride, at a net charge of q, to Ti(III), with no proton"], "method": {"solvent": "There are two models of the water, both inside a continuum. The fuller one gives each solute 12 explicit outer waters, beyond any that are bound to its centre. The other has no outer waters. The continuum has no hydrogen bonds, and hydrates small or highly charged ions too weakly, so without outer waters a reaction that neutralises charge is often too favourable by many powers of ten.", "structures": "The learned potential OrbMol-v2, with a cheap continuum and corrections from DFT, searched the number of bound waters, the donors, the protons' places, the shape and the conformation. The lowest forms were then relaxed in B3LYP-D4 by PySCF, in C-PCM water with SMD's radii, with def2-SVP on H to F, def2-TZVP on heavier atoms (less the main groups' f functions), and diffuse functions on N, chalcogens and halogens. They were ranked by their free energy in ωB97M-V, the main method, less 8 kJ/mol for each bound water, which is our estimate of its gain from outer waters. The lowest was given outer waters, as were any close second and any likely form with one or two more bound waters, which may last only among outer ones. The lowest of those was then taken, by that method and the potential's vibrations, or by DFT's own where those were in doubt. It's used in every method. The model with no outer waters uses the form from which that cluster was begun, which needn't be its own lowest. Except under its clusters, a species is described below as it is with no outer waters.", "outer_waters": "The learned potential searched about 250 arrangements of the outer waters on that form, and B3LYP-D4 relaxed the whole of the likeliest cluster in which the solute keeps its protons and ligands. Its vibrations are from one-sided differences of DFT's forces, less the potential's estimate of their anharmonic error. A solute X has the chemical potential of X(H₂O)₁₂, less that of (H₂O)₁₂ at a twelfth of the liquid's concentration. One minimum so stands for the liquid's many arrangements. Bound waters may come off as it relaxes, which leaves more than 12 outer ones, and those further ones are subtracted at water's own chemical potential. The solute's conformation isn't searched again among the waters, so it may keep an inner hydrogen bond that they would really open. A free ligand, or an ion with only water's ligands, usually has the mean of two or three independent searches. Any CCSD(T) value with outer waters is ωB97M-V's, plus what CCSD(T) changes in the reaction without them, in which each proton is for this counted as H₃O⁺ less H₂O. There is none if a species has another form among the waters.", "free_energies": "All methods share the terms for nuclear motion: a rigid rotor with B3LYP-D4's unscaled harmonic vibrations, from differences of its forces, with Grimme's free-rotor entropy for modes under about 100 cm⁻¹. Small imaginary wavenumbers, which waters' nearly free turns often give, count as real. The terms include the spin's multiplicity and the symmetry number, which for a complex and its clusters is that of its donors on the nearest ideal polyhedron, halved if it's chiral and its ligand isn't. A linear complex has the whole molecule's, if that is larger. Other forms, conformers and orbital degeneracy aren't counted. Solutes are at 1 mol/L, and water is the pure liquid.", "stand_ins": "So it searched again, with a closed-shell element standing in for the centre, for the outer waters of [TiF(H₂O)₅]³⁺, and for the outer waters of [TiF(H₂O)₅]²⁺. DFT relaxed both results with the real element, and the second was taken if it was clearly lower or a new form.", "energies": "Final energies are single points by PySCF, in the def2-TZVPD basis with density fitting, in SMD's continuum of water at 25 °C, with SMD18's radii for Br and I and at least 2 Å for each metal. Elements past Kr have def2's scalar-relativistic core potentials, and there is no other relativity, no spin–orbit coupling and no counterpoise correction. The second continuum is C-PCM, with 1.2 times the van der Waals radii (1.32 Å for H, and at least 2.4 Å for metals) and no surface tensions. The values in a vacuum are on the same structures. There most ions with two or more negative charges don't bind their last electrons, which only the basis holds in. Open shells are unrestricted. Several fillings of the centre's open shell were tried where its levels lie close.", "water": "With outer waters, a water molecule's chemical potential is the step from (H₂O)₁₂ to (H₂O)₁₃, by the means of about 16 searches of each. Without them, it's that of one molecule in the continuum, at 55.34 mol/L.", "protons": "With outer waters, the proton's chemical potential is calculated, as the step from (H₂O)₁₂ to H⁺(H₂O)₁₂. Without them it isn't calculated: its hydration free energy is −1112.5 kJ/mol, which Tissandier and colleagues derived from measurements (as given by Kelly, Cramer and Truhlar, J. Phys. Chem. B 111, 408).", "electrons": "The electron is at the standard hydrogen electrode, with H₂ gas at 1 bar calculated in the same method.", "properties": "Charges, spins and Wiberg's bond orders are of ωB97M-V's orbitals in SMD, in intrinsic atomic orbitals that are built on the free atoms' Hartree–Fock orbitals. The frontier levels are that calculation's too, where the lowest empty one is often a diffuse state, and the dipole is about the centre of mass.", "tests": "Of 464 species that were searched again with twice the starts, 13 came out over 14 kJ/mol lower with outer waters, which is 2.5 powers of ten in a constant, and 13 as much higher. The largest fall was 25 kJ/mol. Of 925 searches of outer waters on ions that had several, 1 ended over 25 kJ/mol above their middle one, or the lower of two. Such a stray is left out, but wouldn't be noticed in a complex with a ligand, which nearly always has only one. In 189 reactions with no outer waters, ωB97M-V/def2-QZVPPD was 2.9 kJ/mol from the main method on average (4.2% of their free energies' mean size). In 189 reactions with no outer waters, ωB97M-V by Psi4 was 0.9 kJ/mol from the main method on average (1.3% of their free energies' mean size).", "runs": "The runs below include those on rival forms, whose warnings needn't apply to the forms that are used."}, "results": [{"model": "with 12 outer waters", "equation": "[TiF(H₂O)₅]³⁺ + e⁻ ⇌ [TiF(H₂O)₅]²⁺", "known_error": "Against 76 potentials that were measured, or follow from measured constants, ωB97M-V's values with 12 outer waters were 0.20 V off on average (34% of their mean size), with a mean error of +0.12. The other methods' average misses were: PBE0-D3(BJ) 0.19, r²SCAN-D4 0.31, CCSD(T) 0.08 (on 12). Between like-charged cases that differ only in the ion or the ligand, the 104 changes were off by 35% of their measured mean size, and 96% of the 83 of 0.2 V or more had the right sign. Within one oxidation state, the 46 changes were off by 14% of their measured mean size, and 100% of the 35 of 0.2 V or more had the right sign. The check of ωB97M-V, whose marks were 0.3 V, 50% and 85%, was passed. For the 11 with this case's charges, the mean error was +0.10, with a standard deviation of 0.11. Too few have this ion or this ligand to give an error for those.", "scatter": "Independent searches of one solute's outer waters scatter by about 6 kJ/mol, which here is a standard deviation of about 0.08 in the value.", "standard potential against the hydrogen electrode, in V": {"ωB97M-V": 0.95, "PBE0-D3(BJ)": 0.76, "r²SCAN-D4": 0.14}, "agreement": "The 3 methods agree in sign, and span 0.81, or 85% of ωB97M-V's value. They share the structures and the model of the water, whose errors aren't in that spread."}, {"model": "with no outer waters", "equation": "[TiF(H₂O)₅]³⁺ + e⁻ ⇌ [TiF(H₂O)₅]²⁺", "known_error": "Against 76 potentials that were measured, or follow from measured constants, ωB97M-V's values with no outer waters were 0.47 V off on average (83% of their mean size), with a mean error of +0.43. The other methods' average misses were: PBE0-D3(BJ) 0.36, r²SCAN-D4 0.27, LC-ωPBE-D3(BJ) 0.44, CCSD(T) 0.29 (on 12). Between like-charged cases that differ only in the ion or the ligand, the 104 changes were off by 29% of their measured mean size, and 99% of the 83 of 0.2 V or more had the right sign. Within one oxidation state, the 46 changes were off by 18% of their measured mean size, and 100% of the 35 of 0.2 V or more had the right sign. The check of ωB97M-V, whose marks were 0.3 V, 50% and 85%, was missed. For the 11 with this case's charges, the mean error was +0.71, with a standard deviation of 0.29. Too few have this ion or this ligand to give an error for those.", "standard potential against the hydrogen electrode, in V": {"ωB97M-V": 2.02, "PBE0-D3(BJ)": 1.74, "r²SCAN-D4": 1.23, "LC-ωPBE-D3(BJ)": 1.97}, "agreement": "The 4 methods agree in sign, and span 0.79, or 39% of ωB97M-V's value. They share the structures and the model of the water, whose errors aren't in that spread.", "in_another_continuum": {"ωB97M-V in C-PCM": 2.58}}], "free_energy's_parts_kJ_per_mol, with H₂ as the reductant": {"ωB97M-V energy in a vacuum": -74.5, "ωB97M-V SMD solvation": 1019.3, "the protons' cited hydration": -1112.5, "B3LYP-D4 nuclear motion, with spin and symmetry": -27.2, "total with no outer waters": -194.9, "ωB97M-V change to the model with outer waters": 103.7, "total with 12 outer waters": -91.2}, "species": [{"species": "[TiF(H₂O)₅]³⁺", "spin": "singlet", "coordination_number": 6, "shape": "octahedral", "opposite_each_other": ["F and H₂O", "H₂O and H₂O", "H₂O and H₂O"], "bonds_to_the_centre": [{"donor": "F", "B3LYP-D4_lengths_Å": [1.748], "ωB97M-V_bond_orders": [1.02]}, {"donor": "H₂O", "B3LYP-D4_lengths_Å": [1.974, 1.976, 2.001, 2.002, 2.034], "ωB97M-V_bond_orders": [0.56, 0.56, 0.5, 0.5, 0.45]}], "ωB97M-V_charges_e": {"Ti": 1.73, "F": -0.35, "H₂O, on average": 0.33}, "most_positive_proton": {"on": "O", "ωB97M-V_charge_e": 0.48, "B3LYP-D4_bond_length_Å": 0.977}, "ωB97M-V_levels_eV": {"highest filled": -13.833, "lowest empty": -2.535}, "ωB97M-V_dipole_D": 10.88, "ωB97M-V_SMD_solvation_energy_kJ_per_mol": -2046.1, "B3LYP-D4_zero_point_energy_kJ_per_mol": 330.6, "symmetry_number": 4, "searched": {"relaxations by the learned potential": 264, "constitutions ranked by DFT": 14, "forms that DFT began to relax": 6}, "other_forms": [{"form": "[TiF(H₂O)₆]³⁺", "spin": "singlet", "shape": "pentagonal bipyramidal", "donors": {"F": 1, "H₂O": 6}, "free_energy_above_it_with_no_outer_waters_kJ_per_mol": {"ωB97M-V": 8.9, "PBE0-D3(BJ)": 12.2, "r²SCAN-D4": 3.5, "LC-ωPBE-D3(BJ)": 15.5}}, {"form": "[TiF(H₂O)₇]³⁺", "spin": "singlet", "shape": "dodecahedral", "donors": {"F": 1, "H₂O": 7}, "free_energy_above_it_with_no_outer_waters_kJ_per_mol": {"ωB97M-V": 23.1, "PBE0-D3(BJ)": 31.2, "r²SCAN-D4": 12.9, "LC-ωPBE-D3(BJ)": 37.6}}], "B3LYP-D4_harmonic_wavenumbers_cm⁻¹": "51 66 113 146 159 170 174 186 192 212 223 237 257 273 295 296 312 316 323 417 446 498 502 509 639 652 654 672 694 722 1551 1554 1560 1564 1579 3646 3651 3662 3670 3692 3734 3736 3744 3746 3776", "B3LYP-D4_atoms_Å": "Ti 0.000 0.000 0.000; F 1.644 0.589 -0.078; O 0.345 -1.667 -1.052; O 0.339 -0.990 1.674; O -0.456 0.967 -1.661; O -0.720 1.524 1.081; O -1.917 -0.678 0.049; H 0.142 1.551 -2.168; H 1.182 -1.010 2.168; H -0.324 -1.541 2.135; H -2.241 -1.487 -0.387; H 0.349 -2.556 -0.648; H -1.340 0.965 -2.078; H -1.257 2.237 0.684; H -2.667 -0.224 0.476; H -0.972 1.425 2.019; H 0.098 -1.747 -1.993", "forms_compared_with_outer_waters": {"about": "Each is from its own search, and as DFT left it. Their free energies are by ωB97M-V and the learned potential's vibrations, and are unsure by about 10 kJ/mol. ", "forms": [{"form": "[TiF(H₂O)₅]³⁺", "spin": "singlet", "shape": "octahedral", "donors": {"F": 1, "H₂O": 5}, "free_energy_kJ_per_mol": 0}, {"form": "[TiF(H₂O)₆]³⁺", "spin": "singlet", "shape": "capped trigonal prismatic", "donors": {"F": 1, "H₂O": 6}, "free_energy_kJ_per_mol": 41}, {"form": "[TiF(H₂O)₆]³⁺", "spin": "singlet", "shape": "pentagonal bipyramidal", "donors": {"F": 1, "H₂O": 6}, "free_energy_kJ_per_mol": 46}]}, "its_clusters_with_outer_waters": [{"hydrogen_bonds_given_to_the_outer_waters": 10, "hydrogen_bonds_taken_from_them": 0, "ωB97M-V_charge_on_them_e": 1.17, "B3LYP-D4_bonds_to_the_centre_Å": {"F": [1.793], "H₂O": [1.943, 1.968, 1.97, 2.014, 2.019]}, "ωB97M-V_chemical_potential_less_that_with_no_outer_waters_kJ_per_mol": -146.6}], "the_first_cluster's_B3LYP-D4_atoms_Å": "Ti 0.000 0.000 0.000; F 1.729 0.341 -0.328; O 0.005 -1.596 -1.229; O 0.436 -1.188 1.474; O -0.473 1.180 -1.503; O -0.371 1.467 1.261; O -1.962 -0.426 0.207; H 0.079 1.255 -2.361; H 1.392 -1.428 1.736; H -0.219 -1.471 2.224; H -2.448 -0.974 -0.479; H -0.442 -2.447 -0.947; H -1.421 1.496 -1.665; H -0.899 2.277 0.917; H -2.621 0.119 0.725; H -0.762 1.249 2.179; H -0.111 -1.500 -2.221; O -1.625 0.917 3.449; H -1.556 1.531 4.224; H -2.507 1.047 3.038; O -1.314 2.543 5.601; H -2.055 2.528 6.227; H -1.204 3.481 5.375; O -1.341 -3.782 -0.562; H -1.395 -3.968 0.390; H -1.067 -4.617 -0.974; O -1.121 -1.729 3.392; H -1.923 -2.213 3.141; H -1.410 -0.795 3.561; O 0.887 1.142 -3.668; H 0.557 0.261 -3.958; H 0.603 1.768 -4.352; O -3.177 -1.950 -1.583; H -2.801 -1.765 -2.458; H -2.725 -2.771 -1.287; O -2.884 2.118 -1.742; H -3.637 1.474 -1.637; H -3.069 2.626 -2.547; O -3.690 1.004 1.636; H -3.846 1.871 1.229; H -4.569 0.605 1.740; O -4.901 0.342 -1.449; H -5.298 0.456 -0.571; H -4.483 -0.541 -1.419; O -1.752 3.450 0.387; H -2.380 3.770 1.054; H -2.299 3.069 -0.339; O -0.236 -1.374 -3.856; H -1.157 -1.356 -4.165; H 0.180 -2.110 -4.334; O 2.866 -1.790 2.084; H 2.928 -2.583 2.641; H 3.296 -1.088 2.600"}, {"species": "[TiF(H₂O)₅]²⁺", "spin": "doublet", "spins_tried": ["doublet"], "ωB97M-V_⟨S²⟩": 0.751, "coordination_number": 6, "shape": "octahedral", "opposite_each_other": ["F and H₂O", "H₂O and H₂O", "H₂O and H₂O"], "bonds_to_the_centre": [{"donor": "F", "B3LYP-D4_lengths_Å": [1.812], "ωB97M-V_bond_orders": [0.81]}, {"donor": "H₂O", "B3LYP-D4_lengths_Å": [2.083, 2.085, 2.1, 2.101, 2.166], "ωB97M-V_bond_orders": [0.38, 0.38, 0.36, 0.36, 0.3]}], "ωB97M-V_charges_e": {"Ti": 1.49, "F": -0.51, "H₂O, on average": 0.21}, "ωB97M-V_spin_on_the_centre": 1.0, "most_positive_proton": {"on": "O", "ωB97M-V_charge_e": 0.448, "B3LYP-D4_bond_length_Å": 0.972}, "ωB97M-V_levels_eV": {"highest filled": -9.443, "lowest empty": 0.315}, "ωB97M-V_dipole_D": 13.45, "ωB97M-V_SMD_solvation_energy_kJ_per_mol": -1026.8, "B3LYP-D4_zero_point_energy_kJ_per_mol": 326.3, "symmetry_number": 4, "searched": {"relaxations by the learned potential": 132, "constitutions ranked by DFT": 6, "forms that DFT began to relax": 6}, "other_forms": [{"form": "[TiF(H₂O)₆]²⁺", "spin": "doublet", "shape": "pentagonal bipyramidal", "donors": {"F": 1, "H₂O": 6}, "free_energy_above_it_with_no_outer_waters_kJ_per_mol": {"ωB97M-V": 28.7, "PBE0-D3(BJ)": 34.7, "r²SCAN-D4": 25.8, "LC-ωPBE-D3(BJ)": 37.0}}], "B3LYP-D4_harmonic_wavenumbers_cm⁻¹": "94 96 112 117 131 148 157 160 172 174 183 189 191 203 227 236 248 268 295 348 360 394 408 419 562 587 591 608 619 622 1575 1578 1578 1579 1584 3733 3734 3734 3736 3743 3809 3810 3810 3811 3818", "B3LYP-D4_atoms_Å": "Ti 0.000 0.000 0.000; F 0.868 1.532 0.430; O -1.895 0.670 0.552; O -0.361 0.626 -1.973; O 1.684 -1.038 -0.654; O -1.047 -1.822 -0.526; O 0.249 -0.819 1.917; H -0.499 -0.923 2.529; H 1.844 -1.244 -1.590; H -1.253 0.862 -2.277; H -2.340 0.397 1.372; H -1.915 -2.007 -0.131; H -2.586 0.909 -0.088; H -0.562 -2.665 -0.538; H 0.097 0.218 -2.727; H 2.129 -1.722 -0.125; H 0.857 -1.558 2.085", "its_clusters_with_outer_waters": [{"hydrogen_bonds_given_to_the_outer_waters": 10, "hydrogen_bonds_taken_from_them": 0, "ωB97M-V_charge_on_them_e": 0.81, "B3LYP-D4_bonds_to_the_centre_Å": {"F": [1.84], "H₂O": [2.093, 2.107, 2.11, 2.112, 2.116]}, "ωB97M-V_chemical_potential_less_that_with_no_outer_waters_kJ_per_mol": -50.0}], "the_first_cluster's_B3LYP-D4_atoms_Å": "Ti 0.000 0.000 0.000; F 0.162 1.797 0.360; O -2.056 -0.124 0.443; O -0.446 0.422 -2.001; O 2.060 -0.235 -0.424; O -0.144 -2.062 -0.431; O 0.417 -0.567 1.989; H -0.340 -0.981 2.472; H 2.277 -0.634 -1.309; H -1.262 0.956 -2.217; H -2.234 -0.579 1.304; H -0.750 -2.432 -1.123; H -2.691 -0.498 -0.224; H 0.564 -2.736 -0.247; H -0.290 -0.223 -2.736; H 2.521 -0.777 0.265; H 1.237 -1.116 2.097; O 1.773 -3.866 0.101; H 1.488 -4.751 0.373; H 2.360 -3.988 -0.694; O 2.737 -1.839 1.651; H 2.518 -2.699 1.225; H 3.547 -1.969 2.200; O -1.836 -2.887 -2.354; H -2.626 -2.361 -2.065; H -2.122 -3.811 -2.412; O -4.811 0.499 -3.153; H -5.671 0.898 -2.942; H -4.895 0.177 -4.065; O -0.028 -1.513 -3.831; H -0.246 -1.390 -4.767; H -0.710 -2.122 -3.455; O 4.996 -2.091 3.204; H 5.690 -2.638 2.802; H 4.820 -2.514 4.060; O 2.513 -1.398 -2.817; H 1.630 -1.467 -3.257; H 3.077 -0.904 -3.432; O -2.007 -1.384 2.854; H -2.232 -2.326 2.887; H -2.391 -0.978 3.672; O -2.559 1.959 -2.465; H -3.370 1.494 -2.775; H -2.384 2.642 -3.130; O -3.750 -1.257 -1.340; H -4.472 -1.716 -0.883; H -4.187 -0.650 -1.987; O 3.377 -3.890 -2.059; H 3.157 -4.534 -2.749; H 3.099 -3.013 -2.423; O -3.007 -0.146 5.059; H -3.927 -0.379 5.264; H -2.517 -0.356 5.871"}], "run_times": ["a search by a learned potential (OrbMol-v2, with a cheap continuum), with single points by B3LYP-D4 in C-PCM water in PySCF, 2 runs (3 to 23 atoms): 18 to 284 s each on 8 vCPUs (AMD EPYC).", "relaxation of the likeliest forms by B3LYP-D4 in C-PCM water, in PySCF, 3 runs (20 to 23 atoms): 166 to 841 s each on 8 vCPUs (AMD EPYC).", "a search by a learned potential (OrbMol-v2, with a cheap continuum), with single points and forces by B3LYP-D4 in C-PCM water in PySCF, 2 runs (20 to 23 atoms): 226 to 305 s each on 8 vCPUs (AMD EPYC, Intel Xeon).", "relaxation of the likeliest forms by B3LYP-D4 in C-PCM water, in PySCF (3 atoms): 17 s on 4 vCPUs (AMD EPYC).", "vibrations by B3LYP-D4 in C-PCM water, in PySCF, 2 runs (2 to 3 atoms): 5 to 7 s each on 4 vCPUs (AMD EPYC).", "def2-TZVPD single points in PySCF, in four functionals in SMD water, and in ωB97M-V also in C-PCM and a vacuum, 11 runs (2 to 23 atoms): 5 to 889 s each on 4 vCPUs (AMD EPYC).", "vibrations by B3LYP-D4 in C-PCM water, in PySCF, 6 runs (17 to 23 atoms): 167 to 501 s each on 16 vCPUs (AMD EPYC, Intel Xeon).", "a search of outer waters by a learned potential (OrbMol-v2, with a cheap continuum), 4 runs (53 to 59 atoms): 694 to 1,511 s each on 32 vCPUs (AMD EPYC, Intel Xeon).", "relaxation with outer waters by B3LYP-D4 in C-PCM water, in PySCF, 9 runs (53 to 59 atoms): 859 to 2,685 s each on 16 vCPUs (AMD EPYC, Intel Xeon).", "a search of outer waters by a learned potential (OrbMol-v2, with a cheap continuum), with a closed-shell stand-in for the centre, 5 runs (53 to 59 atoms): 844 to 1,922 s each on 32 vCPUs (AMD EPYC, Intel Xeon).", "def2-TZVPD single points in PySCF, in three functionals in SMD water, 3 runs (53 to 56 atoms): 1,239 to 1,430 s each on 16 vCPUs (AMD EPYC).", "def2-TZVPD single points in PySCF, in three functionals in SMD water (59 atoms): 1,146 s on 32 vCPUs (Intel Xeon).", "vibrations with outer waters by B3LYP-D4 in C-PCM water, in PySCF, 5 runs (53 atoms): 1,442 to 2,235 s each on 32 vCPUs (AMD EPYC, Intel Xeon).", "relaxation by B3LYP-D4 in C-PCM water, in PySCF (2 atoms): 17 s on 4 vCPUs (AMD EPYC)."]}